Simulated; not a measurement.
{"formula": "K2(O2)Cl2", "space_group": "P-3m1", "property": "magnetic ground state among collinear orders", "method": {"name": "r²SCAN+rVV10", "program": "dft", "known_error": "On insulators without a U in our tests, it told rightly whether a magnet has a net moment or is an antiferromagnet in 124 of 135, missed measured ordered moments by 0.4 μB on average, and gave an order to 9 of 22 that really have none. Its competing phases and elements may have used any of our builds. Put on one zero, their energies agreed within 0.13 meV per atom in nine of ten, but about one magnetic run in fifty ended in another state."}, "notes": ["The formula unit of a net moment is KOCl.", "The moments are spins alone, and a site's is that within a sphere whose radius is about 0.4 of its atom's shortest bond.", "Where the moments lie on non-metals, the gap in r²SCAN+rVV10 can be far narrower than a hybrid functional's."], "caution": "Some of these results are doubtful; see the notes after them.", "values": {"magnetic_order": "ferromagnetic", "kind_of_order_is_decided_in_this_method": false, "net_moment_μB_per_formula_unit": 1.0, "magnetisation_T": 0.15, "site_moments_μB": {"O": 0.57}, "list_of_orders": [{"order": "spins opposed in all of the O–O pairs at 4.98 Å and 2/3 at 5.39 Å", "energy_meV_per_magnetic_atom": -0.1}, {"order": "spins opposed in none of the O–O pairs at 4.98 Å and 2/3 at 5.39 Å", "energy_meV_per_magnetic_atom": -0.1}, {"order": "parallel spins", "energy_meV_per_magnetic_atom": 0}, {"order": "spins opposed in all of the O–O pairs at 4.98 Å and none at 5.39 Å", "energy_meV_per_magnetic_atom": 0.0}]}, "structure": {"cell": {"a": 5.394, "c": 6.191}, "sites": [["K", "2d", "1/3", "2/3", 0.2501], ["Cl", "2d", "1/3", "2/3", 0.7468], ["O", "2c", 0, 0, 0.0978]], "relaxed_in": "r²SCAN+rVV10", "starting_structure": "a calculated one from the Alexandria database"}, "ground_state": {"method": "r²SCAN+rVV10", "program": "dft", "energy_above_hull_meV_per_atom": 52}, "notes_on_the_results": {"notes": ["By their coarse meshes of k-points, the list's energies can be several meV off.", "The lowest orders that were compared lie within 1 meV per magnetic atom of each other, so in this method the crystal would order only below about 10 K, if at all, unless other pairs of spins couple more strongly.", "The crystal's relaxation began in space group P-1 with 6 atoms in the primitive cell, and ended within 0.03 Å of the higher symmetry of space group P-3m1.", "The magnetic order is undecided, since the lowest states are too close to rank with confidence. One of them has opposed spins and no net moment, and the values are for another.", "No state is clearly lower than this one, of those found from five collinear starts. The list's distances and energies, per O, are from rougher runs with fewer k-points, on the structure relaxed from parallel spins. With the two compared states relaxed and with the full k-points, the best other state lies 0.1 meV per O lower. That is so slight that parallel spins are shown by convention. The gap depends on the order: in r²SCAN+rVV10 and on the same k-points, another state, with opposed spins and no net moment, has a gap that is 0.07 eV wider. The list leaves out the state without moments, which lies at +725."]}}